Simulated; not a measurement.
{"formula": "Cr2AlC", "space_group": "R3m", "property": "surface energy and work function", "of": {"face": "(1 0 -1 1)", "terminations": ["Cr, with C at 0.97 Å beneath it as cut", "Cr, with Al at 0.54 Å beneath it as cut"]}, "method": {"name": "r²SCAN on a slab", "program": "dft", "known_error": "In our r²SCAN tests on four faces of Fe and Ni, work functions were 0.25 to 1.0 eV too low, and Fe's mean surface energy matched measurement; other magnets' are untested."}, "notes": ["Those differ slightly, which adds to the error of any difference between the runs, and can by itself fail a check.", "The slab was started in the crystal's magnetic order, and no other was tried at the face.", "The surface stress is rough: in our test on one face of a metal, it went from 0.8 to 1.9 N/m with the mesh and the thickness.", "The moments are sizes, for each element's outermost atoms, however deep those lie. Each is within a sphere whose radius is about 0.4 of its atom's shortest bond, so a change in that bond at the face changes the value by that alone.", "The cut breaks 32.6 Cr–Cr (2.70 to 2.85 Å), 16.3 Cr–Al (2.65 to 2.69 Å), 10.9 Al–Al (2.84 to 2.85 Å) and 10.9 Cr–C (1.96 Å) bonds per nm², for the two new faces together.", "The slab's two sides differ, so its energy and stress are their means, and any pair of numbers is in the order of the terminations.", "The slab is bare and stoichiometric. A learned potential (PET-OMat) chose its cut and starting positions, from which r²SCAN relaxed it, with its middle held. A reconstruction may have been missed, and no other thickness was tried.", "The remaining notes are on the crystal's structure and ground state.", "r²SCAN puts the magnetic metals Cr, Fe and Co too low in energy beside many of their compounds, so one that has been made can seem unstable, most of all where that element is among its competing phases.", "r²SCAN can give a metal moments that are too large, or that the real one lacks, and can choose the wrong order."], "caution": "The crystal's structure or ground state is in some doubt; see the notes after the results.", "structure": {"cell": {"a": 2.847, "c": 19.235}, "sites": [["Cr", "3a", 0, 0, 0], ["Cr", "3a", 0, 0, 0.2192], ["Al", "3a", 0, 0, 0.4424], ["C", "3a", 0, 0, 0.6099]], "relaxed_in": "r²SCAN", "starting_structure": "a calculated one from the Alexandria database", "slab": {"atoms": 40, "thickness_A": 12.2, "surface_cell": {"a": 5.7, "b": 6.6, "gamma": 78.2}}}, "values": {"mean_surface_energy_J_per_m2": 2.42, "work_function_eV": [3.76, 4.33], "mean_tensile_surface_stress_averaged_over_directions_N_per_m": 0.5, "outer_atoms_move_out_from_slab_middle_A": [{"Cr": -0.13}, {"Cr": -0.23}], "moment_within_spheres_of_topmost_atoms_μB": [{"Cr": 2.58}, {"Cr": 2.18}], "their_moment_within_spheres_in_the_crystal_μB": [{"Cr": 1.28}, {"Cr": 1.31}]}, "ground_state": {"method": "r²SCAN", "program": "dft", "energy_above_hull_meV_per_atom": 18, "magnetic_order": "antiferromagnetic"}, "notes_on_the_results": {"notes": ["The remaining notes are on the crystal's structure and ground state.", "The crystal lies 18 meV per atom above another structure of this formula, one from the Materials Project in space group P6_3/mmc.", "In its magnetic order, a distortion strains the crystal by up to 0.8% and shifts atoms by up to 0.03 Å, which is averaged out in the structure that is given."]}, "run_times": {"this_property": ["The learned potential PET-OMat, first guess at the structure, which DFT may not use (8 atoms): 10 s on 4 vCPUs (AMD EPYC).", "The learned potential PET-OMat, screening and relaxations of candidate slabs, 4 runs (at most 96 atoms): from 54 s (1 face) to 2.6 min (12 faces) on 16 vCPUs, summing to 5.6 min.", "r²SCAN relaxation in a fixed cell, 3 runs (spin-polarised, cell with vacuum): from 42 s (16 atoms, 104 k-points, 7 steps) to 2.5 min (24 atoms, 78 k-points, 5 steps) on 16 vCPUs (AMD EPYC), summing to 5.3 min.", "r²SCAN single point, 5 runs (spin-polarised): from 26 s (16 atoms, 220 k-points, cell with vacuum) to 2.0 min (24 atoms, 180 k-points, cell with vacuum) on 16 vCPUs (AMD EPYC), summing to 4.2 min.", "r²SCAN single point (40 atoms, 90 k-points, spin-polarised, cell with vacuum): 16 min on 16 vCPUs (AMD EPYC).", "Together these used 8.2 vCPU-hours.", "These runs were for 3 cuts of its faces together."]}}